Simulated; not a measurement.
{"formula": "LiTlCaF6", "space_group": "P4_2nm", "property": "electric field gradients and quadrupole couplings", "method": {"name": "r²SCAN", "program": "dft", "known_error": "In our tests on 74 crystals, 83 quadrupole couplings of various elements lay typically 10% from the measured ones, and within 25% four times in five, though small ones can be far off."}, "notes": ["The gradients are for atoms at rest. Vzz is the tensor's principal value of largest size. A coupling is the size of eQVzz/h, for the isotope's tabulated quadrupole moment Q (Stone, IAEA, INDC(NDS)-0833, 2021). A site's number counts its element's sites in the structure's order.", "Spin–orbit coupling is left out, which can move the gradients at and beside Tl. In our tests it moved some heavy elements' by next to nothing, and Bi's in Bi₂Se₃ by over half.", "We haven't compared a gradient at Tl with measurement, so the known error doesn't cover it.", "The remaining notes are on the crystal's structure and ground state.", "The gap of a halide in r²SCAN is typically 25 to 35% too narrow, by our tests."], "caution": "Some of these results are doubtful; see the notes after them.", "values": {"sites": {"Li": {"Vzz_1e21_V_per_m2": -0.033, "asymmetry": 0.81, "Vzz_axis": "at right angles to c (towards a neighbouring F)", "isotope": "7Li", "quadrupole_coupling_size_MHz": 0.032, "highest_NQR_line_MHz": 0.017}, "Tl": {"Vzz_1e21_V_per_m2": 10.8, "asymmetry": 0.65}, "Ca": {"Vzz_1e21_V_per_m2": 2.38, "asymmetry": 0.24, "isotope": "43Ca", "quadrupole_coupling_size_MHz": 2.35, "highest_NQR_line_MHz": 0.5}, "F1": {"Vzz_1e21_V_per_m2": 8.71, "asymmetry": 0.26}, "F2": {"Vzz_1e21_V_per_m2": 9.33, "asymmetry": 0.28}, "F3": {"Vzz_1e21_V_per_m2": 9.73, "asymmetry": 0.4}}}, "structure": {"cell": {"a": 5, "c": 10.115}, "sites": [["Li", "2a", 0, 0, 0], ["Tl", "2a", 0, 0, 0.3339], ["Ca", "2a", 0, 0, 0.667], ["F", "4c", 0.1853, 0.1853, 0.1619], ["F", "4c", 0.1937, 0.1937, 0.8427], ["F", "4c", 0.2055, 0.2055, 0.4946]], "relaxed_in": "r²SCAN", "starting_structure": "a calculated one from the Alexandria database"}, "ground_state": {"method": "r²SCAN", "program": "dft", "energy_above_hull_meV_per_atom": 65, "magnetic_order": "none"}, "notes_on_the_results": {"notes": ["Where the asymmetry is near 1, Vzz's sign and axis say little."]}, "run_times": {"this_property": ["r²SCAN single point with electric field gradients (18 atoms, 144 k-points): 26 s on 4 vCPUs (Intel Xeon)."]}}